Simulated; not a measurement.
{"formula": "LaCr(PO4)2", "space_group": "P-3", "property": "Bader charges", "method": {"name": "r²SCAN+U (U = 1 eV on Cr), with Bader's analysis of the density", "program": "our DFT code", "known_error": "In our tests on over 100 crystals, our DFT code's and VASP's mean charges of an element differed by 0.01 e in the median, and by about 0.3 e at most, in perchlorates, where our DFT code's match a calculation with all the electrons."}, "notes": ["A Bader charge is not an oxidation state: in a salt it's usually smaller, and in an alloy it also counts how the atoms share the space.", "Our own script averages the atoms' charges, and gives any maximum of the density on a bond between two like atoms of a non-metal or metalloid to those atoms.", "The remaining notes are on the crystal's structure and ground state.", "In our tests on oxides, the gap in r²SCAN with a U missed measured ones by 0.5 eV on average, and was about as often too wide as too narrow.", "r²SCAN+U can choose the wrong magnetic order, or give one to a crystal that really has none."], "caution": "The crystal's structure or ground state is in some doubt; see the notes after the results.", "values": {"mean_charges_e": {"La": 2.3, "Cr": 2.0, "P": 3.89, "O": -1.51}, "mean_basin_volumes_Å3": {"La": 18.1, "Cr": 7.6, "P": 2.7, "O": 14.0}}, "structure": {"cell": {"a": 4.886, "c": 6.914}, "sites": [["La", "1a", 0, 0, 0], ["Cr", "1b", 0, 0, 0.5], ["P", "2d", "1/3", "2/3", 0.2526], ["O", "2d", "1/3", "2/3", 0.0306], ["O", "6g", 0.0743, 0.3374, 0.3174]], "relaxed_in": "r²SCAN+U (U = 1 eV on Cr)", "starting_structure": "a calculated one from the Alexandria database"}, "ground_state": {"method": "r²SCAN+U", "program": "our DFT code", "energy_above_hull_meV_per_atom": 21, "magnetic_order": "ferromagnetic", "kind_of_order_is_decided_in_this_method": false}, "notes_on_the_results": {"notes": ["The remaining notes are on the crystal's structure and ground state.", "The magnetic order is undecided, since the lowest states are too close to rank with confidence.", "The gap depends on the order: in r²SCAN+U and on the same k-points, another state, with opposed spins and no net moment, has a gap that is 0.13 eV wider."]}, "run_times": {"this_property": ["Our DFT code, r²SCAN+U single point with Bader charges (12 atoms, 288 k-points, spin-polarised): 14 s on 16 vCPUs (AMD EPYC)."]}}